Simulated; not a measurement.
{"formula": "Rb3Cu2PdCl9", "space_group": "P-3m1", "property": "magnetic ground state among collinear orders", "method": {"name": "r²SCAN", "program": "dft", "known_error": "On oxides and halides that come out as metals without a U in our tests, it told rightly whether a magnet has a net moment or is an antiferromagnet in 25 of 44, and gave moments to 32 of 38 that have no magnetic order. Its competing phases and elements may have used any of our builds. Put on one zero, their energies agreed within 0.13 meV per atom in nine of ten, but about one magnetic run in fifty ended in another state."}, "notes": ["The moments are spins alone, and a site's is that within a sphere whose radius is about 0.4 of its atom's shortest bond.", "A label such as Cl1 counts that element's sites, in the structure's order.", "The polarisation is averaged over about 0.1 eV, and is negative since it favours the spin of the negative moments.", "r²SCAN binds monovalent Cu in halides too weakly against divalent Cu and the metal, by 0.3 to 0.5 eV for each Cu atom in our tests against measurement. So it makes the real CuCl, CuBr and CuI unstable, and halides with less Cu too stable.", "Without a U, r²SCAN can turn an insulating oxide or halide with moments into a metal.", "r²SCAN can give a metal moments that are too large, or that the real one lacks, and can choose the wrong order."], "caution": "Some of these results are doubtful; see the notes after them.", "values": {"magnetic_order": "ferrimagnetic", "kind_of_order_is_decided_in_this_method": true, "net_moment_μB_per_formula_unit": 0.02, "magnetisation_T": 0.001, "site_moments_μB": {"Cu": 0.25, "Pd": -0.48, "Cl1": 0.05}, "spin_polarisation_at_fermi_level_percent": -75, "list_of_orders": [{"order": "the ground state's order (spins opposed in all of the Cu–Pd pairs at 4.91 Å)", "energy_meV_per_magnetic_atom": 0}, {"order": "no moments", "energy_meV_per_magnetic_atom": 4.8}]}, "structure": {"cell": {"a": 6.915, "c": 8.449}, "sites": [["Rb", "1a", 0, 0, 0], ["Rb", "2d", "1/3", "2/3", 0.3289], ["Cu", "2d", "1/3", "2/3", 0.8391], ["Pd", "1b", 0, 0, 0.5], ["Cl", "3e", 0.5, 0, 0], ["Cl", "6i", 0.1674, 0.8326, 0.667]], "relaxed_in": "r²SCAN", "starting_structure": "a calculated one from the Alexandria database"}, "ground_state": {"method": "r²SCAN", "program": "dft", "energy_above_hull_meV_per_atom": 7}, "notes_on_the_results": {"notes": ["By their coarse meshes of k-points, the list's energies can be several meV off.", "Spins are parallel out to 4.83 Å, and opposed in all of the Cu–Pd pairs at 4.91 Å and in all at 6.86 Å. The pairs that Cl bridges at over 140° are Cu–Cl–Cu at 4.83 Å (180°), all parallel; and Cu–Cl–Pd at 4.91 Å (179°), all opposed.", "This is the lowest state found from 11 collinear starts. The list's distances and energies, per Cu or Pd atom, are from rougher runs with fewer k-points, on the structure relaxed from parallel spins. Some spins of a parallel start turned over by themselves, so there is no relaxed parallel state to compare with.", "It isn't a half-metal: the spin of the positive moments has a gap of 0.10 eV, but the Fermi level lies 0.07 eV above it."]}}